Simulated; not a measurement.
{"film": "amorphous In–Ga–Zn oxide (In:Ga:Zn = 1:3:2)", "defect": "one H in an oxygen vacancy", "method": "Plane-wave PAW DFT in VASP 6.6.1, with the potentials In_d, Ga_d_GW, Zn, O and H, at 450 eV, in a periodic amorphous cell of about 72 metal atoms, made self-consistent at the one k-point (¼, ¼, ¼). Each run begins with a rough one in PBEsol, which in a charged cell gives a BRMIX warning, as it starts from neutral atoms. Every run is a single point at a structure that r²SCAN relaxed in our DFT code, in a cell that a learned potential had quenched. A defect's structure is a minimum from a search about one site. It needn't be the lowest there, nor its charge the stable one. The cell has one defect for about 100 O, and a uniform background cancels any charge. Its O are matched to the perfect film's by the least movement, which also names any vacant site, and a distance from the defect is from the nearest of that site and its H. r²SCAN and LAK are meta-GGAs, and HSE06 is a screened hybrid. A shift is a core electron's binding energy, as XPS sees it, less its element's mean in the perfect cell. An initial-state shift has no hole, and is that of the depth of r²SCAN's 1s level, for the metals too. A shift with the hole comes from the cost in total energy of taking an electron from one atom's O 1s, In 3d, Ga 2p or Zn 2p shell and out of the cell, while the valence electrons relax, without spin, and the atoms and the other core electrons are held. That cost less the 1s level's depth is set against its mean over eight O, or two atoms of that metal, drawn at random from the perfect cell, and the difference is added to the initial-state shift. A defect's cell is aligned with the perfect one on the levels of the half of the atoms that lie furthest from the defect. The atoms described are any hydroxyl's O, the nearest metal to any H on metal and, where electrons are trapped, the nearby metal or pair of metals whose spheres gain most s electrons in r²SCAN. Beside an H, those must also match the metals that hold the electrons in our DFT code. If that leaves no O or no metal, the most changed one is added, which is that within 4 Å whose 1s level the defect moves most, up or down. In, Ga and Zn count as bonded to O within 2.65, 2.35 and 2.5 Å, and to H within 2.45, 2.2 and 2.25, and H to O within 1.3.", "film's_making": "The film is modelled by 8 cubic, periodic and stoichiometric cells of 168 atoms, with no surface and no hydrogen of their own. A learned potential cooled each from a melt, at 10 K/ps from 1,900 to 700 K, at no pressure. r²SCAN relaxed the cells to zero pressure, though a cube keeps a shear stress of about 1 GPa, and aged them: it put a vacancy (neutral, and +2) or a proton at each O, or a hydride beside each metal atom, relaxed, undid that and relaxed again, and kept any form that was over 0.04 eV lower with no O–O or metal–metal bond. A wider search can still find lower ones. A sputtered or ALD film isn't made so, and its structure may differ.", "known_errors": "An initial-state shift can have the wrong sign beside a defect: in our first 450 or so defects, r²SCAN's hole added 0.4 to 1.0 eV at a hydroxyl, and took 0.3 to 1.0 eV from a metal with trapped electrons, 0.2 ± 0.1 from a hydride's metal and 0.1 ± 0.2 from an O beside a vacancy. Beside a charged defect that was alone, with no free carriers, the shifts would be roughly 0.2 eV higher for each positive charge and lower for each negative one, which can be 100% of them, and that isn't added. The few drawn atoms leave the zero of the shifts with a hole unsure by about 0.04 eV, or 8% of a shift of 0.5 eV. In five defects' cells, a cutoff of 600 eV or four k-points moved r²SCAN's shifts by at most 0.01 eV, or 2% of their mean size. Between gases, such shifts were within about 5% of those of PySCF with all electrons, though each metal had only two or three gases. No larger cell was tried, and no second code has repeated a film.", "lab_check": "Against hydroxyls' measured O 1s shifts in eight crystalline hydroxides and oxyhydroxides, r²SCAN's were 14% (0.16 eV) off on average, mostly too small, which passes our bar of 25%. LAK's and HSE06's were 12% off. In amorphous InGaZnO₄, ZnGa₂O₄ and ZnAl₂O₄, seven separations of O 1s from a metal's line, less the same in that metal's own oxide, were 92% (0.23 eV) off in r²SCAN, which misses that bar, though the sources themselves scatter by 0.1 to 0.3 eV. The shifts of metal–metal bonds in GaSe and InSe had the right sign and were 33% too small, but are too few for a test. No shift at a vacancy or a hydride was checked.", "series": "XPS shifts: single H atoms in oxygen vacancies in amorphous In–Ga–Zn oxide (In:Ga:Zn = 1:3:2)", "cell": {"name": "cell 5, site 123", "atoms_with_no_defect": "In12 Ga36 Zn24 O96", "side_Å": 12.89, "film's_density_g/cm³": 5.48}, "charge": "+1", "hydrogen_is": "H on metal", "metals_about_the_vacant_site_in_the_perfect_film": "InGa2", "atoms_within_4_Å_of_the_defect_or_described_below,_by_their_numbers_in_this_cell,_xyz_in_Å": "the vacant site: 0.15 0.11 -0.04; H 167: 0.00 0.00 0.00; Ga 15: 0.15 -1.62 -0.53; In 3: -1.30 0.04 1.53; O 74: -0.83 -2.12 1.08; O 127: -1.80 1.87 0.57; O 126: 1.77 -2.04 0.60; O 113: 1.35 -1.49 -1.96; O 125: -1.37 -1.82 -1.62; Ga 17: 2.81 -0.52 0.57; O 142: 2.32 0.75 1.81; Ga 18: -2.65 -0.48 -1.57; O 165: -1.97 1.11 -2.21; O 118: 0.29 2.90 -1.54; Ga 34: -1.49 2.69 -1.12; O 144: -0.06 0.40 3.22; Zn 65: 2.19 0.06 -2.72; O 128: 3.39 0.34 -0.95; O 82: -3.53 -0.32 0.02; Zn 64: 0.93 -2.88 2.38; Ga 35: 1.72 0.02 3.48; O 147: 0.78 0.93 -3.89", "atoms": [{"line": "O 1s of atom 118", "is": "the most changed O within 4 Å", "neighbours_(and_how_many_O_each_metal_has)": "Ga at 1.83 Å (4 O), Ga at 1.84 Å (5 O), Zn at 1.98 Å (4 O)", "from_the_defect_Å": 3.17, "in_the_perfect_film": "Ga at 1.80 Å (4 O), Ga at 1.85 Å (4 O), Zn at 1.96 Å (4 O)", "moved_from_there_Å": 0.09, "initial-state_shift_in_r²SCAN_eV": 0.04, "of_which_the_change_from_the_perfect_film_eV": -0.32, "shift_with_the_hole_eV": {"r²SCAN": 0.24, "LAK": 0.23, "HSE06": 0.26}}, {"line": "Ga 2p of atom 15", "is": "the nearest metal to an H on metal", "neighbours": "O at 1.88, 1.88, 1.95 and 2.02 Å; H at 1.71 Å; nearest metal In at 3.01 Å", "from_the_defect_Å": 1.71, "in_the_perfect_film": "O at 1.89, 1.89, 1.89, 1.96 and 2.03 Å; nearest metal Ga at 3.04 Å", "moved_from_there_Å": 0.1, "initial-state_shift_in_r²SCAN_eV": 0.22, "of_which_the_change_from_the_perfect_film_eV": 0.2, "shift_with_the_hole_eV": {"r²SCAN": 0.03, "LAK": 0.06, "HSE06": 0.05}}], "other_atoms_within_4_Å": {"columns": "the atom (and its neighbours), its distance from the defect in Å, its initial-state shift in r²SCAN, and the change in that from the perfect film, in eV", "rows": ["In 3 (4 O and 1 H, was 5 O) 2.00 0.77 0.33", "O 74 (InGa2Zn) 2.52 0.15 0.01", "O 127 (In2Ga) 2.66 -0.10 -0.17", "O 126 (Ga2Zn2) 2.76 0.57 -0.01", "O 113 (Ga2Zn) 2.78 -0.30 -0.02", "O 125 (Ga3) 2.79 -0.15 -0.10", "Ga 17 (4 O) 2.81 0.36 -0.11", "O 142 (Ga3) 2.92 0.79 0.04", "Ga 18 (4 O) 3.12 0.17 -0.04", "O 165 (Ga3Zn, was Ga2Zn) 3.16 0.18 -0.13", "Ga 34 (5 O, was 4 O) 3.24 0.10 0.10", "O 144 (InGaZn) 3.24 0.01 0.00", "Zn 65 (4 O) 3.37 0.04 -0.11", "O 128 (InGaZn2) 3.37 0.57 -0.11", "O 82 (Ga2Zn) 3.54 0.40 -0.05", "Zn 64 (5 O) 3.85 0.20 -0.17", "Ga 35 (4 O) 3.85 0.32 0.05", "O 147 (GaZn3) 3.99 0.47 -0.12"]}, "initial-state_shifts_in_r²SCAN_of_the_cell's_95_O": {"mean_change_from_the_perfect_film_of_the_12_within_4_Å_eV": -0.08, "greatest_eV": {"here": 1.05, "at_the_same_sites_in_the_perfect_film": 1.03}, "number_over_+0.8_eV": {"here": 3, "at_the_same_sites_in_the_perfect_film": 2}}, "rough_addition_to_the_shifts_beside_the_defect_if_it_were_alone,_with_no_background_or_free_carriers,_as_a_point_charge_in_the_film's_calculated_static_permittivity_eV": 0.23, "mean_seconds_for_one_hole_on_16_vCPUs,_with_the_last_two_starting_from_r²SCAN's_orbitals": {"the start in PBEsol": 327, "r²SCAN": 480, "LAK": 406, "HSE06": 2468}, "run_times": ["r²SCAN ground state, with core levels and field gradients, in VASP, 2 runs (168 atoms): 414 to 504 s each on 16 vCPUs (AMD EPYC, Intel Xeon).", "single points with a core hole in r²SCAN, then LAK, then HSE06, in VASP, 2 runs (168 atoms): 3,317 to 4,047 s each on 16 vCPUs (Intel Xeon).", "LAK ground state, with core levels and field gradients, in VASP (168 atoms): 974 s on 16 vCPUs (AMD EPYC).", "HSE06 ground state, with core levels and field gradients, in VASP (168 atoms): 4,337 s on 16 vCPUs (AMD EPYC)."]}